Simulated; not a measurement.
{"formula": "FeNi2AuN", "space_group": "P4/mmm", "property": "magnetic ground state among collinear orders", "method": {"name": "r²SCAN", "program": "dft", "known_error": "On metals of V to Ni other than oxides and halides in our tests, it told rightly whether a magnet has a net moment or is an antiferromagnet in 82 of 96, made strong magnets' net moments 14% too large on average, and gave moments to 13 of 22 that have no magnetic order. Its competing phases and elements may have used any of our builds. Put on one zero, their energies agreed within 0.13 meV per atom in nine of ten, but about one magnetic run in fifty ended in another state."}, "notes": ["The moments are spins alone, and a site's is that within a sphere whose radius is about 0.4 of its atom's shortest bond.", "The values with spin–orbit coupling rest on a further run, with no atom moved and the spins started along c. All the others leave it out.", "Plain r²SCAN's moments in the antiferromagnetic metals that we tested were about right where the measured ones are large, but 1 to 2 μB too high where those are about 2 μB or less. Plain r²SCAN also gives moments, small or large, to many metals that have no magnetic order."], "caution": "Some of these results are doubtful; see the notes after them.", "structure": {"cell": {"a": 3.832, "c": 3.855}, "sites": [["Fe", "1a", 0, 0, 0], ["Ni", "2e", 0, 0.5, 0.5], ["Au", "1c", 0.5, 0.5, 0], ["N", "1b", 0, 0, 0.5]], "relaxed_in": "r²SCAN", "starting_structure": "a calculated one from the Alexandria database"}, "values": {"magnetic_order": "antiferromagnetic", "kind_of_order_is_decided_in_this_method": true, "net_moment_μB_per_formula_unit": 0.0, "site_moments_μB": {"Fe": [2.74, -2.74], "Au": [0.05, -0.05]}, "with_spin_orbit": {"sizes_of_spin_moments_μB": {"Fe": 2.74}}, "without_it_on_the_same_k_points": {"sizes_of_spin_moments_μB": {"Fe": 2.74}}, "list_of_orders": [{"order": "the ground state's order (spins opposed in none of the Fe–Fe pairs at 3.83 Å and all at 3.87 Å)", "energy_meV_per_magnetic_atom": -37}, {"order": "spins opposed in all of the Fe–Fe pairs at 3.83 Å and none at 3.87 Å", "energy_meV_per_magnetic_atom": -32}, {"order": "spins opposed in all of the Fe–Fe pairs at 3.83 Å and all at 3.87 Å", "energy_meV_per_magnetic_atom": -5.4}, {"order": "parallel spins", "energy_meV_per_magnetic_atom": 0}]}, "ground_state": {"method": "r²SCAN", "program": "dft", "energy_above_hull_meV_per_atom": 0}, "notes_on_the_results": {"notes": ["By their coarse meshes of k-points, the list's energies can be several meV off.", "Spins are parallel out to 3.83 Å, and opposed in all of the Fe–Fe pairs at 3.85 Å and in none at 5.42 Å. The spins form alternating (001) layers, 3.9 Å apart. The pairs that N bridges at over 140° are Fe–N–Fe at 3.85 Å (180°), all opposed.", "This is the lowest state found from seven collinear starts. The list's distances and energies, per Fe, are from rougher runs with fewer k-points, on the structure relaxed from parallel spins. With the two compared states relaxed and with the full k-points, this state lies 35 meV per Fe below parallel spins. The list leaves out further states, from +18.0 up."]}}